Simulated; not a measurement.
{"title": "On α-AlF₃(01-12) with one added AlF₃ unit, SiCl₃(CH₃) hands one Cl to one Al atom, and leaves with one of the surface's halogen atoms", "sort": "barrier of a ligand exchange", "process": "A model of a step in thermal atomic layer etching. Materials and reagents are varied systematically, so this pair needn't be a known or workable etch.", "equation": "F* + SiCl₃(CH₃) → Cl* + SiFCl₂(CH₃)", "notation": "A star marks what is bound to the surface. Each gas is the one written molecule, though some would condense or form dimers, as those of Al and Ga do strongly.", "surface": "α-AlF₃(01-12) with one added AlF₃ unit. The reacting atom is the added Al. It starts with 5 F as neighbours, of which 1 F is terminal. Only paths that hand the ligand to that atom were searched.", "series": [{"series": "On fluorides and fluorinated surfaces, SiCl₃(CH₃) hands one Cl to a metal atom, and leaves with one of the surface's halogen atoms", "what_changes": "the surface", "here": "α-AlF₃(01-12) with one added AlF₃ unit"}, {"series": "On surfaces of AlF₃, SiCl₃(CH₃) hands one Cl to a metal atom, and leaves with one of the surface's halogen atoms", "what_changes": "the face or the site", "here": "α-AlF₃(01-12) with one added AlF₃ unit"}, {"series": "On α-AlF₃(01-12) with one added AlF₃ unit, a reagent hands one Cl to one Al atom, and leaves with one of the surface's halogen atoms", "what_changes": "the reagent", "here": "SiCl₃(CH₃)"}, {"series": "On α-AlF₃(01-12) with one added AlF₃ unit, a compound of Si hands one Cl to one Al atom, and leaves with one of the surface's halogen atoms", "what_changes": "the ligands that stay", "here": "SiCl₃(CH₃)"}], "method": {"slab": "The slab was cut from the crystal, at r²SCAN+rVV10's lattice, as a stoichiometric and nonpolar one whose ending the learned potential PET-MAD chose. Both its sides were relaxed in r²SCAN+rVV10 before its lowest atoms were held. One formula unit was then put on top, in the lowest place that the potential found, as a model of a rough surface. For this record DFT relaxed all but the 56 held atoms of the slab's 196 (Al₄₉F₁₄₇), in a periodic cell of 13.87 by 13.87 Å at 88° (1.92 nm²) that is 30 Å high.", "dft": "Plane-wave PAW DFT, with a cutoff of 570 eV (around which the plane waves fade out), the Γ point alone, Gaussian smearing of 0.02 eV and a dipole correction. Each gas is one molecule in a box, at the same cutoff. Structures were converged on r²SCAN+rVV10's own forces, to 0.03 eV/Å unless a doubt says otherwise, by our optimiser, in which a learned potential only chooses the next point. Each energy is then a single point with a search for lower electronic states, magnetic ones included. The values in HSE06-D3(BJ), rev-vdW-DF2, RPBE and ωB97M-V are such single points on r²SCAN+rVV10's structures, and not those methods' own minima or saddles. RPBE has no dispersion term, so can put a state that dispersion binds, as it does a large adsorbed molecule, far too high.", "search": "Paths were searched with the potential PET-MAD (PET-MAD-S 1.6, learned from r²SCAN without spin), with D3(BJ) added. From 45 choices of reacting atoms it relaxed 220 poses with the bonds half made, tried to climb from 35 of them to saddles, and drove the bonds from 20 other starts, and found 23 paths, repeats included. The choices were of these sorts: Si goes to a terminal F of the same Al atom; Si goes to a bridging F of the same Al atom; Si goes to a bridging F that isn't bonded to that Al atom. 4 of the lowest paths were then tried in DFT. The record gives one that runs downhill from the gas if there is one, and otherwise the lowest, preferring those without side reactions. Each saddle has a negative curvature in DFT, and was followed down on both sides. A lower path, or another reaction altogether, may exist. Any barrier between the gas and the path's start wasn't searched for in DFT. Where a path's products lie above its saddle, it was ranked mostly by their energy in the potential. The potential also searched for deeper bound states, from about 30 starts in which the ligand had already passed. By the potential, none was deep enough for its rise to the products to exceed the path's largest.", "zero_point_terms": "They are harmonic, from the vibrations of 14 atoms at and around the reacting bonds, with all the others held.", "warnings": "The optimiser's points go through the program's interface for dynamics, which can warn of a trajectory's energy whenever the search jumps to an unrelated structure. A real change of electronic state at a given structure shows against its single point, and is then listed as a doubt."}, "known_errors": ["This sort missed our check against the temperatures at which chlorosilanes begin to exchange Cl for F on fluoride powders, which tests only an order. Over 14 cases, the path's highest point over the free reagent in r²SCAN+rVV10 put 16 of 22 like pairs (73%) in the measured order, where the mark was 75% and chance gives 50%. No other reagent or sort of surface was tested. Si(CH₃)₄, which doesn't react, lay above SiCl₄ on 5 of the 5 fluorides that have both values, where the mark was 5 of 6. No single step's measured barrier was found.", "A search with twice the effort and another seed led DFT to a highest saddle or a product over 0.1 eV lower in 8 of 28 repeated cases (by up to 1.19 eV), and to another sort of outcome in 3. On bare oxides alone, it found a lower one in 4 of 7. A finer k-mesh changed 14 cases' energies by 0.003 eV on average (0.4% of their mean size), and by at most 0.01.", "Molecules and crystals passed our check of the changes between like cases, against measured or tabulated enthalpies, which include the vibrations that these energies lack. r²SCAN+rVV10's mean errors, with their shares of the enthalpies' mean size, were 0.17 eV (5%) for 19 sublimations of halides, 0.10 eV (9%) for 13 gaseous dimers and adducts, 0.31 eV (33%) for 9 gas reactions that each exchange two to four F for Cl (half of it from InF₃ alone) and 0.33 eV (35%) for 4 reactions that form gaseous acetylacetonates. In the first two groups its values mostly lie above the enthalpies. On r²SCAN+rVV10's structures the four shares were 4, 8, 50 and 52% in HSE06-D3(BJ); 11, 10, 39 and 46% in rev-vdW-DF2; 43, 42, 41 and 53% in RPBE; 4, 5, 35 and 24% in ωB97M-V.", "Energies are electronic ones, extrapolated to no smearing, with no zero-point, thermal or entropy terms and no spin–orbit coupling. They hold for this slab and coverage, and the slab's size wasn't varied for this case."], "doubts": ["Some of these results are doubtful; see the notes after them."], "reacting_bonds": {"site_and_mechanism": "Si goes to a terminal F of the same Al atom", "bonds_to_form": ["Cl198–Al193", "Si197–F195"], "bonds_to_break": ["Si197–Cl198"], "bonds_free_to_break_or_stay": ["F195–Al193"]}, "outcome": "One saddle was found on the path.", "values": [{"quantity": "barrier", "definition": "The energy of the saddle less that of the adsorbed complex. The path itself starts 0.07 eV above the latter, and no barrier between those two was calculated.", "eV": {"r²SCAN+rVV10": 1.59, "HSE06-D3(BJ)": 1.59, "rev-vdW-DF2": 1.49, "RPBE": 1.08, "ωB97M-V": 1.6}, "agreement": "The slab's 4 methods with dispersion span 0.11 eV, or 7% of r²SCAN+rVV10's value.", "zero_point_term_to_add_eV": {"r²SCAN+rVV10": -0.01}}, {"quantity": "saddle's energy from the gas", "definition": "The energy of the saddle less that of the reactants apart. It's negative where the saddle lies below the gas's level.", "eV": {"r²SCAN+rVV10": 0.77, "HSE06-D3(BJ)": 0.82, "rev-vdW-DF2": 0.84, "RPBE": 1.39, "ωB97M-V": 0.8}, "agreement": "The slab's 4 methods with dispersion agree on the sign, and span 0.07 eV, or 9% of r²SCAN+rVV10's value. RPBE, without dispersion, has the same sign as r²SCAN+rVV10.", "zero_point_term_to_add_eV": {"r²SCAN+rVV10": 0.02}}, {"quantity": "reverse barrier", "definition": "The energy of the saddle less that of the path's end.", "eV": {"r²SCAN+rVV10": 2.12, "HSE06-D3(BJ)": 2.1, "rev-vdW-DF2": 1.92, "RPBE": 1.6, "ωB97M-V": 2.13}, "agreement": "The slab's 4 methods with dispersion span 0.21 eV, or 10% of r²SCAN+rVV10's value.", "zero_point_term_to_add_eV": {"r²SCAN+rVV10": -0.01}}, {"quantity": "largest rise", "definition": "Each method's own largest rise from one state to a later one, between the reactants and the products, among the states that it calculated. In r²SCAN+rVV10 it's from the adsorbed complex to the saddle.", "eV": {"r²SCAN+rVV10": 1.59, "HSE06-D3(BJ)": 1.59, "rev-vdW-DF2": 1.49, "RPBE": 1.39, "ωB97M-V": 1.6}, "agreement": "The slab's 4 methods with dispersion span 0.11 eV, or 7% of r²SCAN+rVV10's value.", "zero_point_term_to_add_eV": {"r²SCAN+rVV10": -0.01}}, {"quantity": "adsorption energy", "definition": "The energy of the adsorbed complex less that of the reactants apart. It's negative where the gas binds, before it reacts. Only places near the reacting sites were searched.", "eV": {"r²SCAN+rVV10": -0.82, "HSE06-D3(BJ)": -0.77, "rev-vdW-DF2": -0.64, "RPBE": 0.32, "ωB97M-V": -0.8}, "agreement": "The slab's 4 methods with dispersion agree on the sign, and span 0.18 eV, or 22% of r²SCAN+rVV10's value. RPBE, without dispersion, has the opposite sign to r²SCAN+rVV10.", "zero_point_term_to_add_eV": {"r²SCAN+rVV10": 0.03}}, {"quantity": "reaction energy", "definition": "The energy of the products apart less that of the reactants apart. It's negative where the step releases energy. The surface after was relaxed from this path's end, and may not be in its lowest form.", "eV": {"r²SCAN+rVV10": -0.21, "HSE06-D3(BJ)": -0.19, "rev-vdW-DF2": -0.15, "RPBE": -0.15, "ωB97M-V": -0.22}, "agreement": "The slab's 4 methods with dispersion agree on the sign, and span 0.07 eV, or 33% of r²SCAN+rVV10's value. RPBE, without dispersion, has the same sign as r²SCAN+rVV10.", "zero_point_term_to_add_eV": {"r²SCAN+rVV10": 0.0}}, {"quantity": "reaction energy before anything leaves", "definition": "The energy of the path's end less that of the reactants apart.", "eV": {"r²SCAN+rVV10": -1.35, "HSE06-D3(BJ)": -1.27, "rev-vdW-DF2": -1.08, "RPBE": -0.21, "ωB97M-V": -1.34}, "agreement": "The slab's 4 methods with dispersion agree on the sign, and span 0.27 eV, or 20% of r²SCAN+rVV10's value. RPBE, without dispersion, has the same sign as r²SCAN+rVV10.", "zero_point_term_to_add_eV": {"r²SCAN+rVV10": 0.02}}, {"quantity": "desorption energy of what leaves", "definition": "The energy of the products apart less that of the path's end. It includes the surface's relaxation afterwards, and no barrier to it was searched for.", "eV": {"r²SCAN+rVV10": 1.14, "HSE06-D3(BJ)": 1.08, "rev-vdW-DF2": 0.93, "RPBE": 0.06, "ωB97M-V": 1.12}, "agreement": "The slab's 4 methods with dispersion agree on the sign, and span 0.21 eV, or 18% of r²SCAN+rVV10's value. RPBE, without dispersion, has the same sign as r²SCAN+rVV10.", "zero_point_term_to_add_eV": {"r²SCAN+rVV10": -0.02}}], "rate_constants": {"about": "log₁₀ of rates in s⁻¹ over one saddle at one site, by harmonic transition-state theory. Each takes its method's energies, and r²SCAN+rVV10's quantum vibrations of the atoms that the zero-point terms cover, with those under 50 cm⁻¹ raised to that. The spread is that of the methods with dispersion. It isn't the whole error, since tunnelling, other paths, anharmonic motion and the other atoms' entropy are left out. None is given where a barrier is too low for the theory, or from a molecule that the method binds by under 3kT. They haven't been checked against measurements, and aren't rates of growth or etching.", "tables": [{"of": "From the gas over the saddle. It's for a free site and an ideal gas at 1 Torr, and holds while adsorbed molecules mostly desorb again. None is given where they would mostly fill the site.", "rates": [{"celsius": 150, "log10_per_second": {"r²SCAN+rVV10": -9.9, "HSE06-D3(BJ)": -10.5, "rev-vdW-DF2": -10.7, "RPBE": -17.3, "ωB97M-V": -10.1}, "spread_in_decades": 0.8}, {"celsius": 250, "log10_per_second": {"r²SCAN+rVV10": -8.0, "HSE06-D3(BJ)": -8.4, "rev-vdW-DF2": -8.6, "RPBE": -13.9, "ωB97M-V": -8.2}, "spread_in_decades": 0.6}, {"celsius": 350, "log10_per_second": {"r²SCAN+rVV10": -6.6, "HSE06-D3(BJ)": -7.0, "rev-vdW-DF2": -7.2, "RPBE": -11.6, "ωB97M-V": -6.8}, "spread_in_decades": 0.6}]}, {"of": "From the adsorbed complex over the saddle. The molecule can desorb instead, so this doesn't rank gases by how readily they react.", "rates": [{"celsius": 150, "log10_per_second": {"r²SCAN+rVV10": -6.7, "HSE06-D3(BJ)": -6.7, "rev-vdW-DF2": -5.5, "RPBE": null, "ωB97M-V": -6.8}, "spread_in_decades": 1.3}, {"celsius": 250, "log10_per_second": {"r²SCAN+rVV10": -3.1, "HSE06-D3(BJ)": -3.1, "rev-vdW-DF2": -2.1, "RPBE": null, "ωB97M-V": -3.2}, "spread_in_decades": 1.1}, {"celsius": 350, "log10_per_second": {"r²SCAN+rVV10": -0.7, "HSE06-D3(BJ)": -0.7, "rev-vdW-DF2": 0.2, "RPBE": null, "ωB97M-V": -0.7}, "spread_in_decades": 0.9}]}, {"of": "Backwards from the path's end over the saddle. The molecule can desorb instead, so this doesn't rank gases by how readily they react.", "rates": [{"celsius": 150, "log10_per_second": {"r²SCAN+rVV10": -13.3, "HSE06-D3(BJ)": -12.9, "rev-vdW-DF2": -10.9, "RPBE": null, "ωB97M-V": -13.4}, "spread_in_decades": 2.5}, {"celsius": 250, "log10_per_second": {"r²SCAN+rVV10": -8.4, "HSE06-D3(BJ)": -8.2, "rev-vdW-DF2": -6.5, "RPBE": null, "ωB97M-V": -8.5}, "spread_in_decades": 2.0}, {"celsius": 350, "log10_per_second": {"r²SCAN+rVV10": -5.2, "HSE06-D3(BJ)": -4.9, "rev-vdW-DF2": -3.5, "RPBE": null, "ωB97M-V": -5.2}, "spread_in_decades": 1.7}]}]}, "states": {"about": "All of these are r²SCAN+rVV10's, unless a key names another method. An atom's number is its place in the cell, and a bonded neighbour is any atom within about 1.3 times the sum of the covalent radii, which at a saddle can be a mere contact. Energies count from the surface before the step, with any arriving gas far away. An imaginary wavenumber is from DFT's curvature along a direction that the optimiser's model gave, so its size is a lower limit. Stiff vibrations are the harmonic ones above 1300 cm⁻¹, of the atoms around the reacting bonds alone. A slab's gap and edges are those of the whole thin slab at its k-points, surface states and underside included, so they aren't the material's own. Where a molecule has no bound empty level, its LUMO is a state of its box. The dipole is the whole cell's, and is positive where its positive end is on top.", "in_order": [{"state": "the surface before the step", "is": "a minimum", "lengths_Å": {"F195–Al193": 1.63}, "bonded_neighbours_Å": {"Al193": "F195 1.63, F181 1.83, F196 1.84, F194 1.84, F183 1.85", "F195": "Al193 1.63"}, "bader_charges_e": {"Al193": 2.64, "F195": -0.86}, "gap_eV": {"r²SCAN+rVV10": 6.67, "HSE06-D3(BJ)": 8.11}, "band_edges_from_the_vacuum_eV": {"r²SCAN+rVV10": {"highest_filled": -9.94, "lowest_empty": -3.27}, "HSE06-D3(BJ)": {"highest_filled": -11.13, "lowest_empty": -3.02}}, "dipole_e_Å": 0.18}, {"state": "the arriving gas", "is": "a molecule of SiCH₃Cl₃", "lengths_Å": {"Si197–Cl198": 2.04}, "stiff_vibrations_per_cm": [1443, 1444, 3043, 3127, 3128], "bonded_neighbours_Å": {"Si197": "C201 1.84, Cl199 2.04, Cl198 2.04, Cl200 2.04", "Cl198": "Si197 2.04"}, "bader_charges_e": {"Si197": 2.99, "Cl198": -0.78}, "homo_lumo_gap_eV": {"r²SCAN+rVV10": 7.48, "HSE06-D3(BJ)": 8.03}}, {"state": "the adsorbed complex", "is": "a minimum off the path, the lowest that was found with the gas whole, which may lie at another site", "energy_eV": -0.82, "lengths_Å": {"Si197–Cl198": 2.01, "Cl200–Al42": 2.49, "Cl200–F179": 2.92}, "stiff_vibrations_per_cm": [1430, 1437, 3043, 3123, 3147], "bonded_neighbours_Å": {"Al42": "F167 1.77, F168 1.78, F164 1.78, F166 1.79, F165 1.81, Cl200 2.49", "F179": "Al30 1.67", "Si197": "C201 1.83, Cl198 2.01, Cl199 2.02, Cl200 2.13", "Cl198": "Si197 2.01", "Cl200": "Si197 2.13, Al42 2.49"}, "bader_charges_e": {"Al42": 2.65, "F179": -0.87, "Si197": 2.97, "Cl198": -0.75, "Cl200": -0.77, "sum over the atoms from the gas": 0.07}, "gap_eV": {"r²SCAN+rVV10": 6.0, "HSE06-D3(BJ)": 6.91}, "dipole_e_Å": 0.75, "other_bonds_since_the_reactants": "Al42–Cl200 formed"}, {"state": "the path's start", "is": "a minimum", "energy_eV": -0.76, "lengths_Å": {"Cl198–Al193": 5.95, "Si197–F195": 5.21, "Si197–Cl198": 2.12, "F195–Al193": 1.63}, "other_bonds_since_the_reactants": "Al42–Cl198 formed"}, {"state": "the saddle", "is": "a saddle", "energy_eV": 0.77, "lengths_Å": {"Cl198–Al193": 2.31, "Si197–F195": 1.86, "Si197–Cl198": 2.35, "F195–Al193": 1.81}, "angles_deg": {"Si197–Cl198–Al193": 86, "F195–Al193–Cl198": 75, "Cl198–Si197–F195": 73, "Al193–F195–Si197": 120}, "imaginary_wavenumber_per_cm": 43, "stiff_vibrations_per_cm": [1446, 1447, 3036, 3123, 3134], "bonded_neighbours_Å": {"Al193": "F195 1.81, F181 1.85, F183 1.87, F196 1.89, F194 1.90, Cl198 2.31", "F195": "Al193 1.81, Si197 1.86", "Si197": "C201 1.86, F195 1.86, Cl199 2.05, Cl200 2.06, Cl198 2.35", "Cl198": "Al193 2.31, Si197 2.35"}, "bader_charges_e": {"Al193": 2.63, "F195": -0.9, "Si197": 2.99, "Cl198": -0.76}, "gap_eV": {"r²SCAN+rVV10": 5.24, "HSE06-D3(BJ)": 6.12}, "dipole_e_Å": 0.77}, {"state": "the path's end", "is": "a minimum", "energy_eV": -1.35, "lengths_Å": {"Cl198–Al193": 2.07, "Si197–F195": 1.67, "Si197–Cl198": 5.4, "F195–Al193": 5.26}, "stiff_vibrations_per_cm": [1434, 1442, 3031, 3113, 3124], "bonded_neighbours_Å": {"Al193": "F181 1.83, F194 1.85, F196 1.85, F183 1.86, Cl198 2.07", "F195": "Si197 1.67, Al44 1.90", "Si197": "F195 1.67, C201 1.82, Cl200 2.00, Cl199 2.01", "Cl198": "Al193 2.07"}, "bader_charges_e": {"Al193": 2.6, "F195": -0.9, "Si197": 3.08, "Cl198": -0.81}, "gap_eV": {"r²SCAN+rVV10": 5.84, "HSE06-D3(BJ)": 6.77}, "dipole_e_Å": 0.92, "other_bonds_since_the_reactants": "Al44–F195 formed"}, {"state": "the surface after the step", "is": "a minimum", "lengths_Å": {"Cl198–Al193": 2.06}, "bonded_neighbours_Å": {"Al193": "F181 1.83, F194 1.85, F196 1.85, F183 1.86, Cl198 2.06", "Cl198": "Al193 2.06"}, "bader_charges_e": {"Al193": 2.6, "Cl198": -0.8}, "gap_eV": {"r²SCAN+rVV10": 5.62, "HSE06-D3(BJ)": 6.56}, "band_edges_from_the_vacuum_eV": {"r²SCAN+rVV10": {"highest_filled": -8.82, "lowest_empty": -3.2}, "HSE06-D3(BJ)": {"highest_filled": -9.51, "lowest_empty": -2.95}}, "dipole_e_Å": 0.25}, {"state": "the leaving gas", "is": "a molecule of SiCH₃Cl₂F", "lengths_Å": {"Si197–F195": 1.58}, "stiff_vibrations_per_cm": [1443, 1446, 3039, 3123, 3130], "bonded_neighbours_Å": {"F195": "Si197 1.58", "Si197": "F195 1.58, C201 1.83, Cl200 2.03, Cl199 2.03"}, "bader_charges_e": {"F195": -0.87, "Si197": 3.1}, "homo_lumo_gap_eV": {"r²SCAN+rVV10": 7.93, "HSE06-D3(BJ)": 8.3}}]}, "structures": {"about": "Positions in Å of the reacting groups and the atoms that hold them, with the vacuum along +z. The minima and saddles are r²SCAN+rVV10's. The slab is periodic in its plane, so two bonded atoms may be printed a cell apart.", "the path's start": "Al42 3.73 -3.11 14.68; Al44 0.61 7.32 14.60; F181 3.48 0.86 16.36; F183 1.03 3.38 16.57; Al193 2.29 2.08 16.97; F194 1.06 0.83 16.40; F195 2.34 2.03 18.60; F196 3.59 3.27 16.41; Si197 4.94 -2.48 18.76; Cl198 4.10 -3.58 17.16; Cl199 5.46 -0.61 18.20; Cl200 3.39 -2.33 20.06; C201 6.31 -3.47 19.45; H202 5.95 -4.46 19.74; H203 7.10 -3.58 18.70; H204 6.71 -2.97 20.33", "the saddle": "Al42 3.68 -3.09 14.52; Al44 0.61 7.31 14.61; F181 3.51 0.84 16.39; F183 1.03 3.32 16.58; Al193 2.31 2.05 17.12; F194 1.07 0.84 16.37; F195 2.58 3.15 18.55; F196 3.60 3.22 16.36; Si197 3.12 2.44 20.18; Cl198 2.11 0.68 18.98; Cl199 5.07 2.60 19.58; Cl200 2.27 4.12 21.02; C201 3.17 1.32 21.67; H202 2.16 1.11 22.02; H203 3.68 0.39 21.43; H204 3.71 1.84 22.46", "the path's end": "Al42 3.67 -3.08 14.52; Al44 0.66 7.31 14.73; F181 3.50 0.86 16.38; F183 1.04 3.39 16.55; Al193 2.30 2.09 16.99; F194 1.08 0.82 16.41; F195 1.07 7.19 16.59; F196 3.60 3.27 16.42; Si197 1.10 7.23 18.26; Cl198 2.33 2.03 19.06; Cl199 2.39 5.76 18.75; Cl200 1.78 9.05 18.73; C201 -0.62 6.90 18.75; H202 -1.31 7.61 18.27; H203 -0.91 5.89 18.46; H204 -0.73 6.99 19.83"}, "notes_on_the_results": {"doubts": ["Another proposed path, which might be lower, came to nothing in DFT. The path has a hump, at which no saddle was found.", "In the adsorbed complex, from which the barrier counts, the gas is bonded to Al42 and not to the reacting site. It binds there by 0.82 eV in r²SCAN+rVV10, so much of that value may be its release, and not the reaction's own barrier."]}, "run_times": ["search for a molecule's low forms with the learned potential OrbMol-v2, 2 runs (8 atoms): 15 to 17 s each on 8 vCPUs (AMD EPYC, Intel Xeon).", "search for the step's paths with the learned potential PET-MAD and D3(BJ) (204 atoms): 6,999 s on 16 vCPUs (Intel Xeon).", "r²SCAN+rVV10 relaxation, with the learned potential PET-MAD choosing the steps, 9 runs (196 to 204 atoms): 95 to 459 s each on 16 vCPUs (AMD EPYC, Intel Xeon).", "r²SCAN+rVV10 single point, with a search for lower electronic states, 12 runs (196 to 204 atoms): 96 to 343 s each on 16 vCPUs (AMD EPYC, Intel Xeon).", "r²SCAN+rVV10 relaxation of a molecule in the DFT code, with the learned potential PET-MAD choosing the steps, 3 runs (8 atoms): 45 to 61 s each on 8 vCPUs (AMD EPYC, Intel Xeon).", "r²SCAN+rVV10 single point of a molecule in the DFT code, with a search for lower electronic states, 5 runs (8 atoms): 34 to 70 s each on 8 vCPUs (AMD EPYC, Intel Xeon).", "r²SCAN+rVV10 search for saddles and their ends in the DFT code, with the learned potential PET-MAD choosing the steps (204 atoms): 12,771 s on 16 vCPUs (Intel Xeon).", "rev-vdW-DF2 single point of a molecule in the DFT code, with a search for lower electronic states, 4 runs (8 atoms): 39 to 59 s each on 8 vCPUs (AMD EPYC, Intel Xeon).", "RPBE single point of a molecule in the DFT code, with a search for lower electronic states, 4 runs (8 atoms): 21 to 33 s each on 8 vCPUs (AMD EPYC, Intel Xeon).", "HSE06-D3(BJ) single point of a molecule in the DFT code, with a search for lower electronic states, 4 runs (8 atoms): 44 to 61 s each on 8 vCPUs (AMD EPYC, Intel Xeon).", "ωB97M-V single point of a molecule in the DFT code, with a search for lower electronic states, 2 runs (8 atoms): 223 to 229 s each on 8 vCPUs (AMD EPYC).", "rev-vdW-DF2 single point, with a search for lower electronic states, 3 runs (196 atoms): 75 to 115 s each on 16 vCPUs (AMD EPYC).", "RPBE single point, with a search for lower electronic states, 3 runs (196 atoms): 58 to 93 s each on 16 vCPUs (AMD EPYC, Intel Xeon).", "HSE06-D3(BJ) single point, with a search for lower electronic states, 3 runs (196 atoms): 17 to 22 s each on one H200.", "ωB97M-V single point, with a search for lower electronic states (196 atoms): 44 s on one H100.", "rev-vdW-DF2 single points on 4 structures in the DFT code, with a search for lower electronic states (204 atoms): 491 s on 16 vCPUs (Intel Xeon 6975P-C).", "RPBE single points on 4 structures in the DFT code, with a search for lower electronic states (204 atoms): 358 s on 16 vCPUs (AMD EPYC).", "HSE06-D3(BJ) single points on 4 structures in the DFT code, with a search for lower electronic states (204 atoms): 1,919 s on 16 vCPUs (AMD EPYC).", "a run of the DFT code that needed more memory (204 atoms): 2,072 s on 16 vCPUs (AMD EPYC).", "ωB97M-V single points on 4 structures in the DFT code, with a search for lower electronic states (204 atoms): 223 s on one H100.", "r²SCAN+rVV10 force constants by finite differences in the DFT code, 5 runs (196 to 204 atoms): 732 to 3,761 s each on 16 vCPUs (AMD EPYC, Intel Xeon 6975P-C).", "r²SCAN+rVV10 force constants by finite differences in the DFT code, 2 runs (8 atoms): 338 to 445 s each on 8 vCPUs (AMD EPYC, Intel Xeon).", "search for bound states with the learned potential PET-MAD and D3(BJ) (204 atoms): 394 s on 16 vCPUs (Intel Xeon).", "ωB97M-V single point, with a search for lower electronic states, 2 runs (196 atoms): 52 s each on one H200.", "search for low forms with the learned potential PET-MAD and D3(BJ) (196 atoms): 1,807 s on 16 vCPUs (Intel Xeon).", "r²SCAN+rVV10 relaxation of a molecule in the DFT code, with the learned potential OrbMol-v2 choosing the steps, 2 runs (8 atoms): 35 to 36 s each on 16 vCPUs (AMD EPYC).", "a run of the DFT code that needed more memory, 2 runs (8 atoms): 96 to 100 s each on 8 vCPUs (AMD EPYC).", "ωB97M-V single point of a molecule in the DFT code, with a search for lower electronic states, 2 runs (8 atoms): 15 to 22 s each on one H200."]}